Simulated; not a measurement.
{"formula": "Hf2CuGe4", "space_group": "Cmcm", "property": "orbital make-up of the electronic states", "method": {"name": "r²SCAN, with Löwdin's projections of the states", "program": "our DFT code", "known_error": "In our tests on 61 crystals, our DFT code and VASP agreed within 0.05 eV on a centre and 1 point on a share nine times in ten, but another choice of orbitals often changes a share by 10 to 60% of itself, and typically moves a centre by 0.1 eV, or by 0.3 for an early metal's d and 0.7 for a metal's p."}, "notes": ["Our DFT code projects the states on free atoms' orbitals, made orthogonal by Löwdin's method, and our own script averages over energy, so counts and shares are approximate.", "A shell's centre is the mean energy of the middle 80% of its filled states, over all its element's atoms, and its marks are the means around their 10% and 90% points. Its count includes its share of the bonds, so a formally empty shell has one too.", "Energies are from the Fermi level, and states are counted down to −12 eV, or −17 for Hf 5d, Ge 4s and Ge 4p. A shell may have gaps between its marks, so its centre is a mean and needn't be a level. Weight in a distant band can pull a mark far out, and the centre too.", "Densities of states are of both spins, and are converged to about 5%, except beside narrow peaks and in dips. Those at the Fermi level are averaged over about 0.1 eV, so beside a steep edge they take in its tail.", "The rest of the states lies in shells that aren't named, such as most elements' outer s, or in no orbital, as between the atoms. Most metals' empty p shells aren't projected on, so their neighbours' counts and shares take in part of that weight.", "These states are calculated without spin–orbit coupling, which would split Hf 5d."], "values": {"filled_shells": {"Hf 5d": {"electrons_per_atom": 3.3, "centre_eV": -2.85, "lower_mark_eV": -8.1, "upper_mark_eV": -0.6}, "Cu 3d": {"electrons_per_atom": 9.7, "centre_eV": -3.42, "lower_mark_eV": -4.6, "upper_mark_eV": -2.1}, "Ge 4s": {"electrons_per_atom": 1.3, "centre_eV": -8.96, "lower_mark_eV": -11.8, "upper_mark_eV": -3.9}, "Ge 4p": {"electrons_per_atom": 2.8, "centre_eV": -3.62, "lower_mark_eV": -8.3, "upper_mark_eV": -1.1}}, "states_at_the_fermi_level_per_eV_per_atom": 0.26, "mean_states_per_eV_per_atom_in_ranges_from_the_fermi_level": {"−1.5 to 0 eV": 0.42, "−0.3 to 0 eV": 0.34, "0 to 0.3 eV": 0.19, "0 to 1.5 eV": 0.27}, "shares_at_the_fermi_level_percent": {"Hf 5d": 48, "Ge 4p": 37, "Cu 3d": 6, "Ge 4s": 4, "the rest": 5}, "states_at_the_fermi_level_per_eV_per_atom_of_its_element": {"Hf 5d": 0.44, "Cu 3d": 0.11, "Ge 4s": 0.017, "Ge 4p": 0.17}}, "structure": {"cell": {"a": 3.775, "b": 33.228, "c": 3.754}, "sites": [["Hf", "4c", 0, 0.0479, 0.25], ["Hf", "4c", 0, 0.3222, 0.25], ["Cu", "4c", 0, 0.7499, 0.25], ["Ge", "4c", 0, 0.2024, 0.25], ["Ge", "4c", 0, 0.473, 0.25], ["Ge", "4c", 0, 0.6132, 0.25], ["Ge", "4c", 0, 0.8865, 0.25]], "relaxed_in": "r²SCAN", "starting_structure": "a measured one from the Crystallography Open Database"}, "ground_state": {"method": "r²SCAN", "program": "our DFT code", "energy_above_hull_meV_per_atom": 0, "magnetic_order": "none"}, "notes_on_the_results": {"notes": ["Within 1.5 eV of the Fermi level the density of states, per eV and atom and averaged over about 0.1 eV, is highest (0.60) at the lower end of that range. Within 1.5 eV of the Fermi level it is lowest (0.18) at +0.25 eV."]}, "run_times": {"this_property": ["Our DFT code, r²SCAN single point with density of states (14 atoms, 10×10×10 k-mesh, 18×18×18 k-mesh for the density of states): 2.5 min on 16 vCPUs (AMD EPYC)."]}}